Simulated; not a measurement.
{"property": "binding of a point defect to a dislocation", "host": "CdTe", "host_structure": "zinc-blende", "dislocation": "30° Shockley partial", "burgers_vector": "1/6⟨112⟩, 2.68 Å long", "line": "⟨110⟩", "glide_plane": "{111}", "core": "Te core", "form": "another bonding, which relaxed from the start 'glide set, with its core atoms paired along the line'", "defect": "S in place of Te", "series": ["Substitutes for Te, and its vacancy, at the 30° Shockley partial (Te core) in CdTe, by defect", "S in place of Te at the dislocations of CdTe, by dislocation"], "definition": "The defect's energy in the perfect crystal less that at its best place found at the core, each over the same cell without it, so that a positive value means attraction. The defect is defined by the atoms added and removed, and may take any shape. The main value has the Fermi level 57% of the way up each method's own gap, which is about as near to the middle as the clean cores stay neutral in HSE06, and on each side the charge that HSE06 makes stable there, among those found. The cores' own bands keep their filling.", "cell": "A periodic cell of 576 atoms, 18.5 Å long along the line, has two straight dislocations of opposite sign, joined by a ribbon of intrinsic stacking fault. Each lies 22 Å from the nearest other, and the cell was strained to cancel its mean stress, except along the line. The two cores are chemically unlike, and can carry opposite charges, which shifts each one's electrostatic potential. One dislocation takes the defect.", "method": "Plane-wave PAW DFT in our DFT code, at 0 K, with no vibrations or spin–orbit coupling. Every run has a cutoff of 330 eV (the middle of its fade, and below the program's default for many elements), with our DFT code's larger frozen core for Cd and Te, and Gaussian smearing of 0.01 eV. r²SCAN relaxed the structures, at its own lattice. The values in HSE06 and a dielectric-dependent r²SCAN hybrid (13.3% exact exchange, which is 1/ε∞ in r²SCAN) are single points on those. Each supercell's energy follows our DFT code's search for lower electronic states, magnetic ones included. The reference is a perfect supercell of 576 atoms with the same length along the line. Forces are under 0.02 eV/Å, at the k-point (¼, ¼, ¼). Charged cells have Kumagai and Oba's correction, with r²SCAN's static permittivity (a mean of 10.7), and the two cells are aligned by the potential at the atoms farthest from the cores. A charge counts only where our own test finds its carriers bound to the defect, and not spread through the cell or along a core. A carrier that only a hybrid's own relaxation would trap is missed.", "search": "At the core the learned potential PET-MAD made 68 relaxations, from unlike sites and from random leaps. At each charge of the main search another learned potential relaxed 48 starts. DFT relaxed 18 structures: the lowest of those and some sites picked for their strain or bonding, and at other charges its own lowest and some with a bond opened. The perfect crystal was searched likewise, with 3 in DFT.", "known_errors": "This kind of calculation missed its small check against measurements. In Si, r²SCAN binds neutral O 44% and neutral B 90% more strongly than measured, and neutral Au 53% more weakly, though measurements average over sites. A weaker check of sites, mostly against images of nitride alloys, passed with 9 of 10: in eight cases in GaN, AlN and diamond (four from one experiment) r²SCAN puts the solute on the observed side of the core, as its size alone would, and in GaN it picks the dislocation that gathers more Al, but not the one that gathers more Mg. Binding energies in other hosts, and the charge levels, are unchecked. In 15 repeats, a cell with 1.8 times the atoms changed r²SCAN's binding by 0.025 eV (3%) on average, and by up to 0.08 eV (20%) for a charged dopant in GaAs. In 5, a longer line changed it by 0.016 eV (1%) on average. In 29 random cases, two searches from different seeds, one twice as wide and neither with exchanges of atoms, gave main values within 0.05 eV in 25. For a vacancy and an interstitial in SiC they differed by 0.6 and 0.7 eV (19 and 66%). In 6 cases the energy at some charge differed by over 0.1 eV, so the other charges and the levels are less sure. On 67 bindings in 14 semiconductors, r²SCAN in VASP differed by 0.024 eV (2%) on average, and at most by 0.18 eV (43%), for Cu in InP. That leaves out five in which VASP ended in another spin state, and those in which it gave no value. In 58 tests of r²SCAN, PBEsol and RPBE on small cells, these settings gave forces within 0.5% of those at 600 eV with the default cores.", "charge": {"at_the_core": 0, "in_the_perfect_crystal": 0}, "binding_energy_eV": {"r²SCAN": 0.13, "HSE06": 0.16, "dielectric-dependent r²SCAN hybrid": 0.16}, "agreement": "All find attraction. They span 0.03 eV, or 20% of their mean size.", "by_charge": {"+3": {"r²SCAN at the core": "4 Cd at 2.56–2.62 Å, 1.0 μB, but not stable while the clean core is neutral, so the core itself may hold these carriers", "r²SCAN in the perfect crystal": "not calculated"}, "+2": {"r²SCAN at the core": "3 Cd at 2.49–2.50 Å, 0.0 μB, but not stable while the clean core is neutral, so the core itself may hold these carriers", "r²SCAN in the perfect crystal": "leaves holes in a band"}, "+1": {"r²SCAN at the core": "3 Cd at 2.48–2.49 Å, 1.0 μB, but not stable while the clean core is neutral, so the core itself may hold these carriers", "r²SCAN in the perfect crystal": "not calculated"}, "0": {"r²SCAN at the core": "3 Cd at 2.49–2.50 Å, 0.0 μB", "r²SCAN in the perfect crystal": "4 Cd at 2.60 Å, 0.0 μB", "binding_eV": {"r²SCAN": 0.13, "HSE06": 0.16}}, "−2": {"r²SCAN at the core": "not calculated", "r²SCAN in the perfect crystal": "leaves electrons in a band"}}, "charge_levels": {"about": "Transitions between the charges that count, in eV above the perfect crystal's valence edge, so with no shallow, hydrogen-like ones. HSE06 has only the charges that r²SCAN makes stable in or near its gap, at the core or in the crystal. The core's are given only within the window in which the clean core stays neutral, as judged by the clean array's bands and by opening or forming a bond to trap two carriers, with like trials of one. Here it's narrowed by a deeper trap, which separate runs found by relaxing a guest's charged form without the guest.", "r²SCAN": {"crystal's_gap": 1.17, "in_the_perfect_crystal": "none found", "window": [0.55, 1.12], "at_the_core": "none found", "binding_eV_with_the_Fermi_level_at_the_window's_ends": [0.13, 0.13]}, "HSE06": {"crystal's_gap": 1.52, "in_the_perfect_crystal": "none found", "window": [0.86, 1.46], "at_the_core": "none found", "binding_eV_with_the_Fermi_level_at_the_window's_ends": [0.17, 0.16]}}, "by_place": {"about": "r²SCAN's binding at each unlike place that it relaxed, with the charge 0 there and in the perfect crystal.", "columns": ["x from the core's middle (Å)", "y", "the clean site's volume (% over the crystal's)", "nearest atoms", "binding (eV)"], "rows": [[-2.1, -0.5, 4.8, "3 Cd at 2.49–2.50 Å", 0.13], [1.7, -0.5, 6.8, "3 Cd at 2.49–2.50 Å", 0.12], [-0.9, -4.2, -2.3, "4 Cd at 2.56–2.62 Å", 0.07], [-10.2, -11.7, 0.0, "4 Cd at 2.59–2.61 Å", 0.0, "between the dislocations"]]}, "structures_in_r²SCAN": {"about": "Of the main states. Atoms are given in Å from the guest, with z along the line, and at the core y normal to {111}. The crystal's nearest neighbours are 2.84 Å apart. A Löwdin charge depends on its basis, and suits only a comparison of the two places.", "clean_core": {"period_ang": 9.27, "in_9.27_ang_of_line": {"rings_of_3_4_5_or_7_atoms": {"4": 1}, "atoms_without_their_four_usual_neighbours": {"Te bonded to 3 Cd": 2}}, "shortest_and_longest_bonds_ang": {"Cd–Te": [2.76, 2.94]}, "least_and_greatest_bond_angle_deg": [84, 134]}, "at_the_core": {"ang_from_the_core's_middle": 2.2, "side": "level with its middle", "clean_site's_Voronoi_volume_percent_over_the_crystal's": 4.8, "clean_site's_neighbours": {"Cd": 3}, "electron's_potential_energy_at_the_clean_site_over_the_far_atoms'_eV": 0.81, "nearest_atoms": "3 Cd at 2.49–2.50 Å", "ang_off_its_site": 0.28, "host_atoms_that_moved_over_0.3_bonds": 0, "Lowdin_charge_e": -1.07, "moment_added_to_the_cell_muB": 0.0, "atoms": ["S 0.00 0.00 0.00", "Cd -2.31 0.94 0.00", "Cd 1.29 0.82 -1.97", "Cd -0.09 -2.48 -0.26", "Te 3.58 0.06 1.00", "Cd 2.41 0.91 3.36", "Te 1.19 -3.62 2.02", "Te -2.18 3.81 0.41", "Te 1.85 3.70 -1.69", "Te -3.85 0.14 2.29", "Te -3.86 0.14 -2.28", "Te 0.03 0.11 -4.53", "Te -2.72 -3.64 -0.13", "Te 1.22 -3.66 -2.54", "Te 0.01 0.13 4.69", "Cd 0.56 4.65 0.64", "Cd 3.85 -2.62 1.68", "Te 3.72 0.10 -3.36"]}, "in_the_perfect_crystal": {"nearest_atoms": "4 Cd at 2.60 Å", "ang_off_its_site": 0.0, "host_atoms_that_moved_over_0.3_bonds": 0, "Lowdin_charge_e": -1.1, "moment_added_to_the_cell_muB": 0.0, "relaxation_volume_from_the_cell's_pressure_ang3": -22.9, "atoms": ["S 0.00 0.00 0.00", "Cd 0.00 -2.60 0.00", "Cd 2.45 0.87 0.00", "Cd -1.22 0.86 2.13", "Cd -1.22 0.86 -2.13", "Te -1.31 3.71 2.29", "Te -1.31 3.72 -2.29", "Te -3.94 0.00 2.29", "Te -3.94 0.00 -2.29", "Te 3.95 0.00 -2.28", "Te 3.95 0.00 2.28", "Te 1.31 -3.72 2.28", "Te 2.64 3.72 0.00", "Te 1.31 -3.73 -2.28", "Te -2.63 -3.73 0.00", "Te -0.01 0.00 4.57", "Te -0.01 0.00 -4.57"]}}, "run_times": ["r²SCAN relaxation of the host alone in the dipole's cell, with a search for lower electronic states, in our DFT code (576 atoms): 81 s on one H200.", "a search of a defect's sites and shapes, with the learned potential PET-MAD, 2 runs (576 atoms): 110 to 169 s each on 16 vCPUs (Intel Xeon).", "r²SCAN relaxation of the defect in the dipole's cell, with a search for lower electronic states, in our DFT code, 18 runs (576 atoms): 70 to 191 s each on one H100.", "relaxations with a learned potential, and not DFT, 8 runs (576 atoms): 4 to 17 s each on one shared H100.", "r²SCAN relaxation of the host after the guest has left, in the dipole's cell, with a search for lower electronic states, in our DFT code, 4 runs (576 atoms): 104 to 116 s each on one H100.", "HSE06 single point of the defect in the dipole's cell, with a search for lower electronic states, in our DFT code, 3 runs (576 atoms): 183 to 188 s each on one H100.", "HSE06 single point of the host alone in the dipole's cell, with a search for lower electronic states, in our DFT code (576 atoms): 143 s on one H200.", "r²SCAN relaxation of carriers that the clean core traps, in the dipole's cell, with a search for lower electronic states, in our DFT code, 7 runs (576 atoms): 87 to 180 s each on one H100.", "HSE06 single point of carriers that the clean core traps, in the dipole's cell, with a search for lower electronic states, in our DFT code, 3 runs (576 atoms): 159 to 165 s each on one H100.", "dielectric-dependent r²SCAN hybrid single point of the defect in the dipole's cell, with a search for lower electronic states, in our DFT code (576 atoms): 250 s on one H100.", "dielectric-dependent r²SCAN hybrid single point of the host alone in the dipole's cell, with a search for lower electronic states, in our DFT code (576 atoms): 204 s on one H200.", "r²SCAN relaxation of the host alone in the perfect supercell, with a search for lower electronic states, in our DFT code (576 atoms): 61 s on one H100.", "r²SCAN relaxation of the defect in the perfect supercell, with a search for lower electronic states, in our DFT code, 3 runs (576 atoms): 70 to 84 s each on one H100.", "HSE06 single point of the defect in the perfect supercell, with a search for lower electronic states, in our DFT code (576 atoms): 183 s on one H100.", "HSE06 single point of the host alone in the perfect supercell, with a search for lower electronic states, in our DFT code (576 atoms): 135 s on one H200.", "dielectric-dependent r²SCAN hybrid single point of the defect in the perfect supercell, with a search for lower electronic states, in our DFT code (576 atoms): 246 s on one H100.", "dielectric-dependent r²SCAN hybrid single point of the host alone in the perfect supercell, with a search for lower electronic states, in our DFT code (576 atoms): 201 s on one H200."]}